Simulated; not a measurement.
{"formula": "Y4AsSe3", "space_group": "I4/mmm", "property": "electric field gradients and quadrupole couplings", "method": {"name": "r²SCAN", "program": "dft", "known_error": "In our tests on 74 crystals, 83 quadrupole couplings of various elements lay typically 10% from the measured ones, and within 25% four times in five, though small ones can be far off."}, "notes": ["The gradients are for atoms at rest. Vzz is the tensor's principal value of largest size. A coupling is the size of eQVzz/h, for the isotope's tabulated quadrupole moment Q (Stone, IAEA, INDC(NDS)-0833, 2021). A site's number counts its element's sites in the structure's order."], "caution": "Some of these results are doubtful; see the notes after them.", "values": {"sites": {"Y1": {"Vzz_1e21_V_per_m2": -5.31, "asymmetry": 0.0}, "Y2": {"Vzz_1e21_V_per_m2": -2.24, "asymmetry": 0.0}, "As": {"Vzz_1e21_V_per_m2": -3.09, "asymmetry": 0.0, "Vzz_axis": "along c (towards a neighbouring Y)", "isotope": "75As", "quadrupole_coupling_size_MHz": 23.2, "highest_NQR_line_MHz": 11.6}, "Se1": {"Vzz_1e21_V_per_m2": 3.0, "asymmetry": 0.0}, "Se2": {"Vzz_1e21_V_per_m2": -0.4, "asymmetry": 0.0}}}, "structure": {"cell": {"a": 5.771, "c": 11.581}, "sites": [["Y", "4c", 0, 0.5, 0], ["Y", "4e", 0, 0, 0.2417], ["As", "2a", 0, 0, 0], ["Se", "2b", 0, 0, 0.5], ["Se", "4d", 0, 0.5, 0.25]], "relaxed_in": "r²SCAN", "starting_structure": "a calculated one from the Materials Project"}, "ground_state": {"method": "r²SCAN", "program": "dft", "energy_above_hull_meV_per_atom": 2, "magnetic_order": "none"}, "notes_on_the_results": {"notes": ["By Löwdin's projections, As's p orbital along the axis of Vzz holds 1.37 electrons, and the two across it 1.35 each on average. These counts move charge from anions to cations, so they compare only between sites with like neighbours, and to about 0.03 electron. In our tests an imbalance of under 0.2 electron followed the gradient poorly.", "At Y1, Y2, Se1 and Se2, a coarser mesh of k-points may change the gradient by up to a quarter, or by 0.04 × 10²¹ V/m² where it is small."]}, "run_times": {"this_property": ["r²SCAN single point with electric field gradients (8 atoms, 2,025 k-points): 10 s on 16 vCPUs (AMD EPYC).", "r²SCAN single point with electric field gradients (8 atoms, 972 k-points): 22 s on 4 vCPUs (AMD EPYC).", "r²SCAN single point (8 atoms, 432 k-points): 19 s on 4 vCPUs (AMD EPYC).", "Together these used 5.4 vCPU-minutes."]}}